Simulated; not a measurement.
{"material": "amorphous TiO₂", "defect": "Ti vacancy", "method": "These results are calculated by density functional theory, in the hybrid HSE06 unless a key names another functional. The film is modelled by 6 periodic cells, with no surface, which were chosen from 8 for a low energy and a wide gap. First the learned potential PET-MAD-S 1.6 quenched them from the melt at about 50 K/ps, with springs to keep hot anions from pairing. r²SCAN then aged each by keeping whichever of over 100 local disturbances lowered it, and r²SCAN+rVV10 relaxed it to zero stress. Plain r²SCAN then relaxed its atoms once more. Each site is a random Ti atom of a cell. The film only relaxes about the defect, and isn't melted or annealed with it. The search can move the defect by a bond or more, and to another place at each charge. Our plane-wave PAW DFT code relaxed each charge at fixed volume and spin, first in r²SCAN (500 eV) from distorted starts and from the neighbouring charges' structures, and then in HSE06 (450 eV) from the best of those, at Γ. Spin–orbit coupling and zero-point motion are left out. Charged cells have Kumagai and Oba's correction, and vertical levels that of Gake et al., both in our own code, with the film's dielectric constants from perturbation theory in r²SCAN, at Γ in one to three of its cells.", "known_error": "In our tests, mostly on vacancies, H and main-group guests in oxides and nitrides, a site's thermodynamic level in HSE06 moved by 0.05 eV in VASP at the same structures (root mean square), by 0.2 in a cell four times as large, and by 0.2 with 60% more starts, which moved a mean of six sites by 0.1. Most hardly moved, and a few by 1 eV or more. Those starts moved HSE06's vertical levels by 0.4 eV, and formation energies in both HSE06 and r²SCAN by 0.2, apart from two sites in Si₃N₄. Where we compared them, HSE06's gaps of such cells lay from about 1.5 eV under measured ones (SiO₂ and AlN) to about 1 over (Nb₂O₅), so whether a level near an edge is in a real film's gap isn't settled.", "check_against_measurements": "In HSE06, eleven vertical levels in amorphous oxides were 0.9 eV from measured absorption, photoemission and detrapping energies (root mean square), which misses our bar of 0.6, though an absorption also has the attraction that these leave out. The error in a change was 1.2 eV, against 2.1 for predicting none. HSE06's thermodynamic levels in two silicate glasses failed against redox potentials in melts: under 80% of pairs were in order, and changes were worse than predicting none. A melt compensates each charge and these cells don't, and the errors follow the defect's charge, by about 1 eV for each unit.", "definitions": "A level is the Fermi level at which two relaxed charges are equal in energy, whatever barrier lies between them. A vertical level keeps the atoms of its first charge, and has no attraction between electron and hole. Each method's edges are its own highest filled and lowest empty levels of the same cell with nothing added. They can be tail states, and they and the film's own traps can lie on the miscoordinated atoms that a fast quench leaves. U is the level at which a charge gains an electron less that at which it loses one. It is given only at sites where every carrier is on or beside the defect, so its mean needn't be the difference of the mean levels. A carrier counts as spread if under about half of it lies in a sphere of 15 atoms' volume. So small a cell can't hold a shallow, hydrogen-like state. A state with no unpaired electron is spin-restricted. Each method has its own state of each charge, which is the lowest that it found, except that one with a spread carrier has to be 0.7 eV lower to count, and one with a carrier trapped elsewhere 0.5 eV. Charges that weren't tried can be lower, as the film itself can trap further carriers. A bond is any contact within 0.45 Å of the covalent radii's sum that no third atom bridges at over 80°. Formation energies have the Fermi level at the method's own valence edge, and exchange atoms with ω-Ti. They leave out what the glass itself gained, where undoing the defect shows a gain. An atom's spin or share is that in its Voronoi cell.", "charges_tried": ["−2", "−3", "−4"], "site": "5 of 6", "place_angstrom": [1.46, 9.57, 2.8], "bonds_of_the_Ti_that_was_there_in_r2scan": "O at 1.86, O at 1.94, O at 1.95, O at 1.96, O at 2.02, O at 2.04 Å", "the_host_cells_atoms_by_number_of_bonds_in_r2scan": {"O": {"2": 16, "3": 49, "4": 7}, "Ti": {"5": 12, "6": 21, "7": 3}}, "structure_before_relaxing_made_from_the_r2scan_host": {"lattice_angstrom": [[10.598, 0.088, -0.123], [0.089, 10.547, -0.091], [-0.128, -0.089, 11.126]], "positions_angstrom": {"O1": [3.13, 9.48, 5.54], "O2": [3.75, 8.34, 9.42], "O3": [0.63, 1.91, 8.08], "O4": [7.34, 2.26, 3.4], "O5": [7.53, 2.37, 9.15], "O6": [6.27, 10.16, 5.37], "O7": [8.81, 9.53, 0.02], "O8": [8.12, 7.13, 4.63], "O9": [8.92, 0.26, 5.01], "O10": [9.63, 1.46, 10.42], "O11": [5.44, 4.07, 9.72], "O12": [1.95, 5.38, 2.14], "O13": [6.67, 7.08, 6.96], "O14": [5.39, 8.2, 3.67], "O15": [3.64, 4.04, 0.66], "O16": [0.79, 0.66, 3.8], "O17": [9.02, 5.43, 6.49], "O18": [6.1, 1.52, 6.97], "O19": [10.34, 7.64, 5.94], "O20": [7.91, 5.31, 10.35], "O21": [2.17, 3.1, 3.22], "O22": [5.11, 6.12, 11.08], "O23": [2.23, 6.89, 5.01], "O24": [5.13, 3.42, 3.04], "O25": [3.52, 4.98, 4.67], "O26": [7.21, 5.79, 2.03], "O27": [8.35, 9.03, 6.47], "O28": [0.64, 10.0, 6.58], "O29": [6.01, 10.56, 2.42], "O30": [3.5, 0.93, 7.66], "O31": [9.66, 4.08, 8.82], "O32": [0.9, 4.98, 6.38], "O33": [2.56, 6.31, 10.87], "O34": [4.18, 6.16, 2.51], "O35": [1.37, 2.35, 0.89], "O36": [4.38, 1.67, 1.07], "O37": [5.25, 1.43, 9.38], "O38": [9.12, 7.21, 8.45], "O39": [0.69, 5.95, 9.11], "O40": [3.6, 5.98, 8.48], "O41": [7.16, 1.04, 0.64], "O42": [3.0, 0.09, 2.86], "O43": [9.89, 7.13, 0.0], "O44": [0.43, 8.78, 4.14], "O45": [6.05, 5.76, 4.3], "O46": [0.76, 10.27, 1.14], "O47": [2.78, 3.23, 9.5], "O48": [1.81, 7.35, 7.38], "O49": [5.58, 9.85, 10.35], "O50": [8.08, 4.43, 4.51], "O51": [7.53, 10.13, 8.44], "O52": [6.28, 7.63, 9.26], "O53": [3.29, 3.84, 7.0], "O54": [4.33, 6.8, 6.23], "O55": [10.52, 4.6, 0.42], "O56": [8.95, 1.49, 7.19], "O57": [2.75, 0.55, 10.2], "O58": [6.61, 8.27, 1.22], "O59": [4.0, 8.55, 0.94], "O60": [9.91, 2.73, 2.27], "O61": [2.97, 8.24, 3.13], "O62": [1.12, 8.0, 1.58], "O63": [0.93, 8.61, 9.83], "O64": [8.27, 8.79, 3.0], "O65": [1.73, 1.91, 5.9], "O66": [6.5, 4.29, 7.0], "O67": [9.08, 0.44, 2.24], "O68": [4.9, 9.3, 7.54], "O69": [9.97, 2.68, 5.0], "O70": [6.81, 3.5, 1.24], "O71": [4.1, 1.34, 4.84], "O72": [-0.13, 4.94, 3.57], "Ti73": [7.53, 0.26, 6.55], "Ti74": [-0.62, 4.42, 5.19], "Ti75": [2.81, 5.58, 6.51], "Ti76": [0.62, 4.04, 2.14], "Ti77": [2.39, 1.54, 4.17], "Ti78": [2.83, 2.16, 11.14], "Ti79": [10.36, 1.41, 0.96], "Ti80": [6.63, 4.93, 0.08], "Ti81": [4.56, 0.14, 6.1], "Ti82": [7.0, 7.32, 3.13], "Ti83": [5.91, 1.85, 1.92], "Ti84": [4.88, 7.5, 7.9], "Ti85": [9.0, 1.65, 3.63], "Ti86": [9.2, 8.66, 4.8], "Ti87": [9.77, 5.48, 10.18], "Ti88": [9.52, 2.36, 8.8], "Ti89": [4.16, 10.36, 9.14], "Ti90": [2.43, 2.4, 7.66], "Ti91": [1.58, 8.54, 5.8], "Ti92": [3.72, 4.79, 10.17], "Ti93": [6.8, 0.66, 9.95], "Ti94": [6.84, 4.29, 3.14], "Ti95": [7.78, 9.87, 1.47], "Ti96": [2.67, 6.98, 1.54], "Ti97": [10.57, 8.75, 0.02], "Ti98": [10.46, 6.39, 7.28], "Ti99": [7.19, 5.58, 5.88], "Ti100": [4.5, 9.42, 2.48], "Ti101": [0.01, 1.09, 6.36], "Ti102": [2.07, 7.3, 9.3], "Ti103": [7.72, 8.19, 8.07], "Ti104": [3.97, 6.92, 4.31], "Ti105": [6.11, 2.94, 8.19], "Ti106": [3.55, 4.41, 2.94], "Ti107": [5.35, 7.99, 10.91]}}, "gap_in_hse06_ev": 4.22, "gap_in_r2scan_ev": 2.98, "levels": [{"charges": "−2/−3", "above_valence_edge_in_hse06_ev": 2.78, "below_conduction_edge_in_hse06_ev": 1.44, "above_valence_edge_in_r2scan_ev": 1.82}, {"charges": "−3/−4", "above_valence_edge_in_hse06_ev": 1.48, "below_conduction_edge_in_hse06_ev": 2.74, "above_valence_edge_in_r2scan_ev": 0.84}, {"charges": "−2/−4", "above_valence_edge_in_hse06_ev": 2.13, "below_conduction_edge_in_hse06_ev": 2.09, "above_valence_edge_in_r2scan_ev": 1.33}], "vertical_levels": [{"from_charge": "−3", "to_charge": "−4", "above_valence_edge_in_hse06_ev": 3.07, "below_conduction_edge_in_hse06_ev": 1.15}], "u_by_charge_in_hse06_ev": {"−3": -1.3}, "states_in_hse06": [{"charge": "−2", "unpaired_electrons": 0, "carriers": "on or beside the defect", "lowest_of_the_charges_tried_at_fermi_levels": "below 2.13 eV", "formation_energy_in_r2scan_ev": 13.86, "correction_included_in_hse06_ev": 0.7, "new_bonds_between_anions": ["O16–O44 at 1.43 Å"], "unpaired_electrons_tried_in_either_method": [0, 2], "starts": {"HSE06": 2, "r²SCAN": 15}, "largest_force_ev_per_angstrom": 0.026, "relaxed_positions_of_atoms_that_moved_over_0.15_angstrom": {"O1": [3.11, 9.73, 5.46], "O9": [8.76, 0.26, 5.02], "O12": [2.03, 5.21, 2.16], "O16": [0.56, 0.35, 4.37], "O19": [10.39, 7.75, 5.61], "O21": [2.24, 2.9, 3.29], "O28": [0.68, 9.97, 6.76], "O34": [4.22, 6.01, 2.55], "O38": [9.15, 7.36, 8.28], "O43": [9.81, 7.15, -0.21], "O44": [0.48, 9.49, 4.22], "O46": [0.78, 10.26, 0.96], "O60": [10.13, 2.56, 2.4], "O61": [3.1, 8.09, 3.12], "O62": [1.1, 7.7, 1.52], "O71": [4.1, 1.51, 4.94], "Ti77": [2.5, 1.3, 4.22], "Ti91": [1.62, 8.68, 5.67], "Ti97": [10.69, 8.7, 0.14], "Ti98": [10.5, 6.54, 7.17], "Ti100": [4.34, 9.4, 2.49], "Ti106": [3.53, 4.31, 3.08]}}, {"charge": "−3", "unpaired_electrons": 1, "carriers": "on or beside the defect", "formation_energy_in_r2scan_ev": 15.68, "correction_included_in_hse06_ev": 1.14, "atoms_with_most_spin": [{"atom": "O16", "spin": 0.78, "from_where_the_vacancy_was_made_angstrom": 2.4, "bonds": "Ti at 2.07, Ti at 2.13, Ti at 2.30 Å"}, {"atom": "O44", "spin": 0.16, "from_where_the_vacancy_was_made_angstrom": 1.9, "bonds": "Ti at 1.80, Ti at 1.92 Å"}], "other_minima": [{"uncorrected_energy_over_this_in_hse06_ev": 0.6, "unpaired_electrons": 1}], "unpaired_electrons_tried_in_either_method": [1], "starts": {"HSE06": 3, "r²SCAN": 10}, "largest_force_ev_per_angstrom": 0.015, "relaxed_positions_of_atoms_that_moved_over_0.15_angstrom": {"O1": [3.08, 9.76, 5.35], "O9": [8.74, 0.25, 4.99], "O12": [2.03, 5.25, 2.17], "O16": [0.54, 0.73, 4.31], "O18": [6.22, 1.63, 6.97], "O21": [2.24, 2.94, 3.27], "O43": [9.79, 7.14, -0.14], "O44": [0.27, 9.04, 4.14], "O46": [0.77, 10.26, 0.94], "O53": [3.19, 3.94, 7.04], "O60": [10.09, 2.59, 2.37], "O61": [3.07, 8.11, 3.14], "O62": [1.11, 7.73, 1.48], "O71": [4.11, 1.54, 4.97], "Ti77": [2.52, 1.34, 4.21], "Ti91": [1.43, 8.64, 5.45], "Ti100": [4.33, 9.41, 2.51]}}, {"charge": "−4", "unpaired_electrons": 0, "lowest_of_the_charges_tried_at_fermi_levels": "above 2.13 eV", "formation_energy_in_r2scan_ev": 16.53, "correction_included_in_hse06_ev": 1.6, "unpaired_electrons_tried_in_either_method": [0, 2], "starts": {"HSE06": 2, "r²SCAN": 10}, "largest_force_ev_per_angstrom": 0.033, "relaxed_positions_of_atoms_that_moved_over_0.15_angstrom": {"O4": [7.47, 2.29, 3.33], "O6": [6.18, 10.23, 5.49], "O9": [8.77, 0.23, 4.96], "O16": [0.57, 0.84, 4.28], "O18": [6.39, 1.76, 6.93], "O43": [9.8, 7.13, -0.13], "O44": [0.23, 8.79, 4.13], "O46": [0.77, 10.27, 0.89], "O56": [9.08, 1.35, 7.22], "O60": [10.08, 2.62, 2.31], "O61": [3.06, 8.08, 3.14], "O62": [1.12, 7.77, 1.45], "O69": [9.81, 2.75, 5.13], "O71": [3.99, 1.38, 4.95], "Ti77": [2.3, 1.39, 4.12], "Ti79": [10.44, 1.3, 0.9], "Ti81": [4.33, 0.03, 6.06], "Ti91": [1.4, 8.51, 5.47], "Ti100": [4.28, 9.44, 2.54], "Ti101": [0.14, 1.07, 6.27]}}]}